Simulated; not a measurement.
{"formula": "LuMnO3", "space_group": "Pnma", "property": "relaxed structure and formation energy", "method": {"name": "r²SCAN+U (U = 1.7 eV on Mn)", "program": "dft", "known_error": "On oxides and halides with a U in our tests, it missed measured formation enthalpies by 0.03 eV per atom and volumes by 1% on average. Its competing phases and elements may have used any of our builds. Put on one zero, their energies agreed within 0.13 meV per atom in nine of ten, but about one magnetic run in fifty ended in another state."}, "notes": ["A learned potential took the relaxation's first steps, and DFT finished it. No distortion of lower symmetry was looked for, except any that an order of spins or orbitals brings, so the crystal may be unstable against one.", "The hull is built from a list of measured and predicted phases of these elements, in the same method. Most of those were relaxed by a learned potential and then loosely by DFT, which in a few left the potential's cell as it was.", "The energies of the metals with a U, and of O₂, F₂ and Cl₂, each have a shift that is fitted to measured formation enthalpies.", "A label such as O1 counts that element's sites, in the structure's order.", "The formation energy is relative to hcp Lu (ferromagnetic in r²SCAN, unlike the real metal; the moments lower that metal by about 25 meV per Lu atom), Mn's fitted energy and O₂'s fitted energy.", "A real form can lie above another if it is made at high pressure or temperature. DFT can also misrank two forms, as r²SCAN puts rutile above anatase, and hcp Co above bcc.", "In our tests on oxides, the gap in r²SCAN with a U missed measured ones by 0.5 eV on average, and was about as often too wide as too narrow.", "r²SCAN+U can choose the wrong magnetic order, or give one to a crystal that really has none."], "caution": "Some of these results are doubtful; see the notes after them.", "values": {"formation_energy_eV_per_atom": -3.004, "energy_above_hull_meV_per_atom": 34, "band_gap_eV": 0.54, "gap_is_direct": false, "least_direct_gap_eV": 0.56, "density_g_per_cm3": 8.38, "volume_Å3_per_atom": 11.01, "magnetic_order": "ferromagnetic", "kind_of_order_is_decided_in_this_method": true, "net_moment_μB_per_formula_unit": 4.0, "dimensions_of_bonding": 3, "is_polar": false, "nearest_neighbours_Å": {"Mn–O": 1.91, "Lu–O": 2.19}, "neighbours": {"Lu": "8 O at 2.19 to 2.57 Å [1 more O at 3.24 Å]", "Mn": "6 O (2 at 1.91, 2 at 1.96 and 2 at 2.20 Å) [MnO₆ octahedron, uneven bonds, angles 85 to 95°]", "O1": "2 Mn at 1.96 Å (138° apart) and 2 Lu at 2.19 and 2.26 Å", "O2": "2 Mn at 1.91 and 2.20 Å and 3 Lu (1 at 2.24, 1 at 2.48 and 1 at 2.57 Å)"}, "shortest_distances_of_other_pairs_Å": {"Lu–Mn": 3.02, "Mn–Mn": 3.66, "Lu–Lu": 3.76}, "lowest_mixture_of_other_formulas": [{"formula": "Lu2O3", "space_group": "Ia-3", "share_of_atoms": 0.4, "formation_energy_eV_per_atom": -3.949, "structure_is_from": "the Materials Project"}, {"formula": "LuMn2O5", "space_group": "Pbam", "share_of_atoms": 0.32, "formation_energy_eV_per_atom": -2.645, "structure_is_from": "the Materials Project"}, {"formula": "Mn3O4", "space_group": "I4_1/amd", "share_of_atoms": 0.28, "formation_energy_eV_per_atom": -2.061}], "energy_above_that_mixture_meV_per_atom": -1}, "measured": ["The measured magnetic order is antiferromagnetic, in a noncollinear E-type pattern, by neutron diffraction, at low temperature (Mukherjee et al., Physical Review B, 2017).", "The measured Néel temperature is 39 K, by neutron diffraction (Mukherjee et al., Physical Review B, 2017).", "A real order can be non-collinear, or repeat over a longer distance than any of the few arrangements that are calculated.", "Measured on LuMnO3 (P63cm): band gap 1.1 eV (single crystal, onset of optical conductivity).", "Measured on LuMnO3 (P63cm): smallest direct gap 1.5 eV (film, direct Tauc plot).", "Measured on LuMnO3 (P63cm): volume 11.96 Å³/atom (293 K, diffraction).", "Measured on LuMnO3 (P63cm): volume 12.04 Å³/atom (diffraction).", "Measured on LuMnO3 (P63cm): volume 11.98 Å³/atom (diffraction)."], "structure": {"cell": {"a": 5.775, "b": 7.327, "c": 5.205}, "sites": [["Lu", "4c", 0.0849, 0.25, 0.4808], ["Mn", "4a", 0, 0, 0], ["O", "4c", 0.4536, 0.25, 0.6252], ["O", "8d", 0.1707, 0.5586, 0.6974]], "relaxed_in": "r²SCAN+U (U = 1.7 eV on Mn)", "before_relaxation": {"source": "a calculated one from the Materials Project", "space_group": "Pnma", "cell": {"a": 5.775, "b": 7.444, "c": 5.242}, "sites": [["Lu", "4c", 0.0835, 0.25, 0.4793], ["Mn", "4a", 0, 0, 0], ["O", "4c", 0.4497, 0.25, 0.6309], ["O", "8d", 0.1726, 0.5621, 0.6967]]}}, "notes_on_the_results": {"notes": ["Through its 8 O, Lu shares faces with 2 Mn, edges with 4 Lu and 4 Mn, and corners with 6 Lu and 2 Mn. Through its 6 O, Mn shares faces with 2 Lu, edges with 4 Lu, and corners with 2 Lu and 6 Mn (Mn–O–Mn 138 to 142°).", "The crystal lies 34 meV per atom above another structure of this formula, a measured one (COD 2200582) in space group P6_3cm. That structure has a formation energy of −3.037 eV per atom and 12.0 Å³ per atom, and is listed with 30 atoms in its primitive cell. On its own mesh of k-points, that structure's gap is 1.4 eV in r²SCAN+U (a full calculation may find another magnetic order, and a gap that differs by about 1 eV).", "The relaxed crystal is itself among the listed phases, one from the Materials Project, and the Materials Project or the COD lists a sample in its space group.", "The gap depends on the magnetic order: on the k-points of the final runs in r²SCAN+U, an order with opposed spins at +4.3 meV per Mn has a gap about 0.8 eV wider than the given order's.", "Occupations of the d shells' natural orbitals, out of 1 for each spin, with U = 1.7 eV on Mn: Mn, majority 1.00, 0.99 × 2, 0.96, 0.50 and minority 0.24, 0.14, 0.09, 0.08, 0.06.", "The electrons with a U may settle in several states, and this is the lowest that a search found in this cell.", "The band gap is indirect, from a point near k = (0, 0, 0.17) to a point near k = (0.01, 0, 0.28). At their nearest, the two edges' k-points lie 0.14 Å⁻¹ apart. Both edges of the gap belong to the majority spin. The least direct gap within one spin lies at a point near k = (0.02, 0, 0.25). Here k is in the reciprocal axes of the conventional cell."]}, "run_times": {"relaxation_and_ground_state": ["r²SCAN+U single point, 8 runs (20 atoms, spin-polarised): from 13 s (54 k-points) to 32 s (96 k-points, light settings) on 4 vCPUs, summing to 3.0 min.", "r²SCAN+U single point, 23 runs (spin-polarised): from 11 s (20 atoms, 96 k-points, light settings) to 59 s (40 atoms, 96 k-points) on 16 vCPUs, summing to 12 min.", "r²SCAN+U search for the lowest filling of the orbitals, 2 runs (20 atoms, 18 k-points, spin-polarised, light settings): 19 to 20 s each on 4 vCPUs (Intel Xeon).", "r²SCAN+U relaxation (20 atoms, 96 k-points, spin-polarised, 6 steps): 51 s on 4 vCPUs (AMD EPYC).", "r²SCAN+U relaxation (40 atoms, 24 k-points, spin-polarised, 5 steps): 39 s on 16 vCPUs (AMD EPYC).", "r²SCAN+U relaxation (20 atoms, 192 k-points, spin-polarised, 5 steps): 5 s on one H100 GPU.", "r²SCAN+U single point with band energies, 3 runs (20 atoms, 192 k-points, spin-polarised): from 50 s (bands at 19 k-points) to 3.8 min (bands at 11 k-points) on 4 vCPUs, summing to 6.0 min.", "Together these used 4.0 vCPU-hours and 5 s of an H100."]}}